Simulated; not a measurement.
{"formula": "Cs2RbMgF5", "space_group": "Immm", "property": "band gap", "method": {"name": "HSE06, without phonons or spin–orbit coupling, but for the values that name the coupling", "program": "dft"}, "values": {"band_gap_eV": 7.66, "gap_type": "direct", "valence_top_at": "Γ", "conduction_bottom_at": "Γ", "least_direct_gap_eV": 7.66, "band_gap_with_spin_orbit_eV": 7.66}, "structure": {"cell": {"a": 4.072, "b": 6.352, "c": 13.598}, "sites": [["Cs", "4i", 0, 0, 0.2832], ["Rb", "2b", 0, 0.5, 0.5], ["Mg", "2d", 0.5, 0, 0.5], ["F", "2c", 0.5, 0.5, 0], ["F", "8l", 0, 0.2751, 0.1048]], "relaxed_in": "r²SCAN", "starting_structure": "a calculated one from the Alexandria database"}, "ground_state": {"method": "r²SCAN", "program": "dft", "energy_above_hull_meV_per_atom": 35, "band_gap_eV": 6.48, "magnetic_order": "none"}, "notes_on_the_results": {"notes": ["Spin–orbit coupling doesn't change the gap in r²SCAN on this structure, and so is taken not to change HSE06's."], "on_the_method": {"known_error": "In our tests on 19 halides to which it gave over 6 eV, HSE06 was 2 eV narrower than the measured gap on average."}}, "run_times": {"this_property": ["HSE06 single point with band energies (9 atoms, 36 k-points, bands at 5 k-points): 14 s on 16 vCPUs (Intel Xeon).", "r²SCAN+SOC single point with band energies (9 atoms, 48 k-points, with a search for the band edges over many further k-points): 10 s on 16 vCPUs (Intel Xeon).", "Together these used 6.4 vCPU-minutes.", "Of these, the runs added for a study of the band edges with spin–orbit coupling (methods run: r²SCAN+SOC) used 2.7 vCPU-minutes.", "A calculation may also rest on runs that weren't added for it."]}}